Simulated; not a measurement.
{"formula": "CaBiVO5", "space_group": "P-1", "property": "electric field gradients and quadrupole couplings", "method": {"name": "r²SCAN", "program": "dft", "known_error": "In our tests on 74 crystals, 83 quadrupole couplings of various elements lay typically 10% from the measured ones, and within 25% four times in five, though small ones can be far off."}, "notes": ["The gradients are for atoms at rest. Vzz is the tensor's principal value of largest size. A coupling is the size of eQVzz/h, for the isotope's tabulated quadrupole moment Q (Stone, IAEA, INDC(NDS)-0833, 2021, and for Bi arXiv:2503.19488). A site's number counts its element's sites in the structure's order. The gradients are calculated with harder PAW data than usual, which can change the gradients at elements other than Bi by about a tenth.", "Spin–orbit coupling is left out, which can move the gradients at and beside Bi. In our tests it moved some heavy elements' by next to nothing, and Bi's in Bi₂Se₃ by over half."], "caution": "Some of these results are doubtful; see the notes after them.", "values": {"sites": {"Ca": {"Vzz_1e21_V_per_m2": -1.29, "asymmetry": 0.94, "isotope": "43Ca", "quadrupole_coupling_size_MHz": 1.27, "highest_NQR_line_MHz": 0.246}, "Bi": {"Vzz_1e21_V_per_m2": -71.7, "asymmetry": 0.38, "Vzz_axis": "at 15° to its shortest bond (to O)", "isotope": "209Bi", "quadrupole_coupling_size_MHz": 731, "highest_NQR_line_MHz": 120}, "V": {"Vzz_1e21_V_per_m2": 2.97, "asymmetry": 0.62, "isotope": "51V", "quadrupole_coupling_size_MHz": 3.74, "highest_NQR_line_MHz": 0.768}, "O1": {"Vzz_1e21_V_per_m2": 3.15, "asymmetry": 0.53, "isotope": "17O", "quadrupole_coupling_size_MHz": 1.95, "highest_NQR_line_MHz": 0.557}, "O2": {"Vzz_1e21_V_per_m2": 2.14, "asymmetry": 0.3, "isotope": "17O", "quadrupole_coupling_size_MHz": 1.33, "highest_NQR_line_MHz": 0.391}, "O3": {"Vzz_1e21_V_per_m2": 3.69, "asymmetry": 0.4, "isotope": "17O", "quadrupole_coupling_size_MHz": 2.28, "highest_NQR_line_MHz": 0.664}, "O4": {"Vzz_1e21_V_per_m2": 6.74, "asymmetry": 0.53, "isotope": "17O", "quadrupole_coupling_size_MHz": 4.17, "highest_NQR_line_MHz": 1.19}, "O5": {"Vzz_1e21_V_per_m2": -0.94, "asymmetry": 0.81, "isotope": "17O", "quadrupole_coupling_size_MHz": 0.583, "highest_NQR_line_MHz": 0.159}}}, "structure": {"cell": {"a": 5.601, "b": 6.995, "c": 6.998, "alpha": 69.53, "beta": 66.89, "gamma": 84.25}, "sites": [["Ca", "2i", 0.115, 0.1258, 0.1862], ["Bi", "2i", 0.441, 0.2473, 0.4889], ["V", "2i", 0.2166, 0.6612, 0.123], ["O", "2i", 0.0422, 0.1852, 0.8036], ["O", "2i", 0.1641, 0.41, 0.2921], ["O", "2i", 0.2502, 0.68, 0.862], ["O", "2i", 0.2829, 0.0014, 0.4618], ["O", "2i", 0.479, 0.7626, 0.1175]], "relaxed_in": "r²SCAN", "starting_structure": "a calculated one from the Open Quantum Materials Database"}, "ground_state": {"method": "r²SCAN", "program": "dft", "energy_above_hull_meV_per_atom": 10, "magnetic_order": "none"}, "notes_on_the_results": {"notes": ["By Löwdin's projections, Bi's p orbital along the axis of Vzz holds 0.68 electrons, and the two across it 0.49 each on average. These counts move charge from anions to cations, so they compare only between sites with like neighbours, and to about 0.03 electron. In our tests an imbalance of under 0.2 electron followed the gradient poorly.", "Where the asymmetry is near 1, Vzz's sign and axis say little.", "The remaining notes are on the crystal's structure and ground state.", "The crystal lies 10 meV per atom above another structure of this formula, a measured one (COD 2002619) in space group Pbca.", "Without spin–orbit coupling, a wide gap in r²SCAN of an oxide of Bi is typically within about 10% of the measured edge of absorption."]}, "run_times": {"this_property": ["r²SCAN single point with electric field gradients (16 atoms, 180 k-points, 800 eV cutoff): 27 s on 16 vCPUs (AMD EPYC).", "r²SCAN single point (16 atoms, 180 k-points): 16 s on 16 vCPUs (AMD EPYC).", "Together these used 11 vCPU-minutes."]}}